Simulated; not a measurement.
{"formula": "KHgAlF6", "space_group": "P-31c", "property": "electric field gradients and quadrupole couplings", "method": {"name": "r²SCAN", "program": "dft", "known_error": "These runs use's own PAW data, which differ from the ground state's."}, "notes": ["The gradients are for atoms at rest. Vzz is the tensor's principal value of largest size. A coupling is the size of eQVzz/h, for the isotope's tabulated quadrupole moment Q (Stone, IAEA, INDC(NDS)-0833, 2021).", "Spin–orbit coupling is left out, which can move the gradients at and beside Hg. In our tests it moved some heavy elements' by next to nothing, and Bi's in Bi₂Se₃ by over half.", "We haven't compared a gradient at Hg with measurement, so the known error doesn't cover it.", "The remaining notes are on the crystal's structure and ground state.", "The gap of a halide in r²SCAN is typically 25 to 35% too narrow, by our tests.", "With spin–orbit coupling a gap in r²SCAN is usually too narrow, so it needn't be nearer the real one than the gap without."], "caution": "Some of these results are doubtful; see the notes after them.", "values": {"sites": {"K": {"Vzz_1e21_V_per_m2": -0.28, "asymmetry": 0.0, "isotope": "39K", "quadrupole_coupling_size_MHz": 0.401, "highest_NQR_line_MHz": 0.201}, "Hg": {"Vzz_1e21_V_per_m2": 17.6, "asymmetry": 0.0, "Vzz_axis": "along c", "isotope": "201Hg", "quadrupole_coupling_size_MHz": 165, "highest_NQR_line_MHz": 82.6}, "Al": {"Vzz_1e21_V_per_m2": 0.16, "asymmetry": 0.0, "isotope": "27Al", "quadrupole_coupling_size_MHz": 0.567, "highest_NQR_line_MHz": 0.17}, "F": {"Vzz_1e21_V_per_m2": -6.45, "asymmetry": 0.9}}}, "structure": {"cell": {"a": 5.629, "c": 10.503}, "sites": [["K", "2b", 0, 0, 0], ["Hg", "2c", "1/3", "2/3", 0.25], ["Al", "2d", "2/3", "1/3", 0.25], ["F", "12i", 0.064, 0.4064, 0.6512]], "relaxed_in": "r²SCAN", "starting_structure": "a calculated one from the Alexandria database"}, "ground_state": {"method": "r²SCAN", "program": "dft", "energy_above_hull_meV_per_atom": 32, "magnetic_order": "none"}, "notes_on_the_results": {"notes": ["Where the asymmetry is near 1, Vzz's sign and axis say little."]}, "run_times": {"this_property": ["r²SCAN single point with electric field gradients (18 atoms, 196 k-points): 32 s on 4 vCPUs (Intel Xeon)."]}}